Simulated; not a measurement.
{"formula": "C6H12CaO12Zn", "space_group": "C2/c", "property": "effective masses", "method": {"name": "r²SCAN+rVV10 without spin–orbit coupling or phonons, as the bare bands' conductivity masses, averaged over each edge's carriers at 300 K", "program": "The DFT code and BoltzTraP2 26.3.1", "known_error": "We have no test on bands as narrow as its holes', whose masses depend strongly on the functional, and whose real carriers often hop as small polarons, while in our tests the electrons' masses of 12 semiconductors were 8% off HSE06's."}, "notes": ["A carrier's mass is the harmonic mean over directions.", "The distance to the next band is the least at one k-point, among the states within 0.1 eV of the edge.", "A density-of-states mass gives the effective density of states at 300 K, and can lie under the conductivity mass where a band isn't parabolic.", "Coordinates of k are in the reciprocal axes of the conventional cell.", "The remaining notes are on the crystal's structure and ground state.", "The gap in r²SCAN+rVV10 is typically 20 to 30% too narrow, by our tests."], "structure": {"cell": {"a": 13.425, "b": 7.555, "c": 12.978, "beta": 120.24}, "sites": [["Ca", "4e", 0, 0.1248, 0.25], ["Zn", "4c", 0.25, 0.25, 0], ["H", "8f", 0.039, 0.192, 0.9738], ["H", "8f", 0.1008, 0.3065, 0.0901], ["H", "8f", 0.1133, 0.3802, 0.6247], ["H", "8f", 0.1485, 0.3299, 0.4512], ["H", "8f", 0.1676, 0.1418, 0.5092], ["H", "8f", 0.2533, 0.3363, 0.7441], ["C", "8f", 0.1267, 0.169, 0.7396], ["C", "8f", 0.1575, 0.4973, 0.2912], ["C", "8f", 0.1626, 0.3495, 0.7194], ["O", "8f", 0.0715, 0.0696, 0.6512], ["O", "8f", 0.109, 0.2215, 0.4522], ["O", "8f", 0.1028, 0.2749, 0.0182], ["O", "8f", 0.1129, 0.3561, 0.2358], ["O", "8f", 0.1525, 0.1168, 0.8436], ["O", "8f", 0.2009, 0.4877, 0.9032]], "relaxed_in": "r²SCAN+rVV10", "starting_structure": "a measured one from the Crystallography Open Database"}, "values": {"electron_mass_mₑ": 1.6, "electron_masses_by_direction_mₑ": {"along a": 1.1, "along b": 1.5, "normal to the ab plane": 3.2}, "electron_mass_within_layers_mₑ": 1.8, "electron_density_of_states_mass_mₑ": 1.7, "effective_density_of_conduction_states_at_300_K_per_cm3": 5.4e+19, "conduction_bottom_at": "Γ", "distance_to_the_next_conduction_band_eV": 0.0, "hole_mass_mₑ": 15, "hole_masses_by_direction_mₑ": {"at 19° from the normal to the ab plane": 8.2, "along b": 18, "at 19° from a": 47}, "hole_mass_within_layers_mₑ": 12, "hole_density_of_states_mass_mₑ": 13, "effective_density_of_valence_states_at_300_K_per_cm3": 1.2e+21, "valence_top_at": "zone-boundary point k = (0.5, 0.5, −0.5)", "distance_to_the_next_valence_band_eV": 0.0}, "ground_state": {"method": "r²SCAN+rVV10", "program": "dft", "energy_above_hull_meV_per_atom": 69, "magnetic_order": "none"}, "notes_on_the_results": {"notes": ["The remaining notes are on the crystal's structure and ground state.", "Its volume ends 6% smaller than in the measured structure from which it began. The calculation leaves out thermal and zero-point expansion."]}, "run_times": {"this_property": ["r²SCAN+rVV10 single point with band energies, 5 runs (64 atoms, 18 k-points): from 17 s (bands at 33 k-points) to 73 s (bands at 320 k-points) on 16 vCPUs (AMD EPYC), summing to 3.9 min.", "BoltzTraP2, band interpolation and Boltzmann transport (64 atoms, 8 bands, 422 irreducible k-points): 5 s on 4 vCPUs (AMD EPYC).", "Together these used 63 vCPU-minutes."]}}